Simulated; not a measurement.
{"formula": "Zr4CuZn", "space_group": "P4/mmm", "property": "plasma frequency and Fermi velocity", "method": {"name": "r²SCAN", "program": "The DFT code and BoltzTraP2 26.3.1", "known_error": "In our tests on 28 metals, its plasma frequencies missed the measured ones by 13% in the median and were mostly too high, most of all in the magnets Fe and FeSn, at 1.7 and 2.6 times the measured."}, "notes": ["BoltzTraP2 interpolated the bands from 1020 irreducible k-points. The sums over the Fermi surface are at 300 K, without spin–orbit coupling. The plasma frequency is Drude's, unscreened. All electrons are taken to have one mean free path λ, which isn't calculated. Correlations that make electrons heavier are left out."], "structure": {"cell": {"a": 3.254, "c": 11.24}, "sites": [["Zr", "2g", 0, 0, 0.3421], ["Zr", "2h", 0.5, 0.5, 0.151], ["Cu", "1a", 0, 0, 0], ["Zn", "1d", 0.5, 0.5, 0.5]], "relaxed_in": "r²SCAN", "starting_structure": "a calculated one from the Open Quantum Materials Database"}, "values": {"plasma_frequency_eV": 3.68, "rms_fermi_velocity_1e5_m_per_s": 3.6, "resistivity_times_mean_free_path_1e-16_ohm_m2": 13.6, "lowest_plasma_frequency_eV": 2.95, "highest_plasma_frequency_eV": 4.0, "resistivity_times_mean_free_path_along_best_axis_1e-16_ohm_m2": 11.3, "resistivity_times_mean_free_path_along_worst_axis_1e-16_ohm_m2": 22.9}, "ground_state": {"method": "r²SCAN", "program": "dft", "energy_above_hull_meV_per_atom": 11, "magnetic_order": "none"}, "notes_on_the_results": {"notes": ["The plasma frequency is 4.00 eV in the ab plane and 2.95 along c, with a root mean square of 3.68. On their own k-mesh, these sums have 0.79 states per eV and atom at the Fermi level.", "The resistivity times λ is 11.3 × 10⁻¹⁶ Ω m² in the ab plane and 22.9 along c, with a harmonic mean of 13.6."]}, "run_times": {"this_property": ["r²SCAN single point with band energies, 2 runs (6 atoms, 392 k-points): 18 s (bands at 164 k-points) and 19 s (bands at 72 k-points) on 4 vCPUs (AMD EPYC).", "r²SCAN single point with band energies, 5 runs (6 atoms, 392 k-points): from 9 s (bands at 320 k-points) to 15 s (bands at 1,020 k-points) on 16 vCPUs (AMD EPYC), summing to 57 s.", "BoltzTraP2, band interpolation and Boltzmann transport, 4 runs (6 atoms, 6 bands): from 3 s (72 irreducible k-points) to 8 s (1,020 irreducible k-points) on 4 vCPUs (Intel Xeon), summing to 21 s.", "Together these used 19 vCPU-minutes."]}}